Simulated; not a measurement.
{"formula": "C14H13AgN2O10", "space_group": "P-1", "property": "Bader charges", "method": {"name": "r²SCAN+rVV10, with Bader's analysis of the density", "program": "our DFT code", "known_error": "In our tests on over 100 crystals, our DFT code's and VASP's mean charges of an element differed by 0.01 e in the median, and by about 0.3 e at most, in perchlorates, where our DFT code's match a calculation with all the electrons."}, "notes": ["Sites are numbered by element in the order of the structure's list, and are given only where an element's atoms differ by 0.05 e or more.", "A Bader charge is not an oxidation state: in a salt it's usually smaller, and in an alloy it also counts how the atoms share the space.", "Our own script averages the atoms' charges, and gives any maximum of the density on a bond between two like atoms of a non-metal or metalloid to those atoms.", "The remaining notes are on the crystal's structure and ground state.", "r²SCAN+rVV10 puts Cu's and Ag's filled d levels too high, so such a compound's gap is typically 0.6 to 1.1 eV too narrow, and can close."], "caution": "The crystal's structure or ground state is in some doubt; see the notes after the results.", "values": {"mean_charges_e": {"Ag": 0.69, "C": 0.64, "O": -1.25, "N": -1.28, "H": 0.41}, "charges_of_unlike_sites_e": {"C1": -0.01, "C2": 0.55, "C3": 1.74, "C4": -0.01, "C5": 0.54, "C6": 0.55, "C7": -0.01, "C8": 1.7, "C9": 1.74, "C10": 0.56, "C11": -0.01, "C12": 1.71, "C13": -0.01, "C14": -0.02, "O1": -1.25, "O2": -1.25, "O3": -1.23, "O4": -1.24, "O5": -1.25, "O6": -1.28, "O7": -1.22, "O8": -1.25, "O9": -1.23, "O10": -1.25, "H1": 0.66, "H2": 0.66, "H3": 0.14, "H4": 0.13, "H5": 0.65, "H6": 0.15, "H7": 0.66, "H8": 0.12, "H9": 0.65, "H10": 0.64, "H11": 0.12, "H12": 0.12, "H13": 0.59, "H14": 0.68}, "mean_basin_volumes_Å3": {"Ag": 22.1, "C": 8.1, "O": 17.0, "N": 13.1, "H": 3.5}}, "structure": {"cell": {"a": 6.496, "b": 8.171, "c": 15.028, "alpha": 95.62, "beta": 101.7, "gamma": 101.66}, "sites": [["Ag", "2i", 0.0384, 0.3491, 0.751], ["C", "2i", 0.0653, 0.7352, 0.5571], ["C", "2i", 0.0764, 0.6997, 0.466], ["C", "2i", 0.0874, 0.2203, 0.9457], ["C", "2i", 0.0953, 0.1894, 0.4225], ["C", "2i", 0.1895, 0.4063, 0.9671], ["C", "2i", 0.2097, 0.1817, 0.5835], ["C", "2i", 0.2357, 0.147, 0.4944], ["C", "2i", 0.2334, 0.7615, 0.8377], ["C", "2i", 0.248, 0.614, 0.4438], ["C", "2i", 0.2543, 0.6635, 0.9167], ["C", "2i", 0.2828, 0.4786, 0.0577], ["C", "2i", 0.3395, 0.1166, 0.6604], ["C", "2i", 0.3479, 0.7461, 0.0057], ["C", "2i", 0.3641, 0.6515, 0.0774], ["O", "2i", 0.0164, 0.8414, 0.1332], ["O", "2i", 0.1116, 0.1406, 0.0149], ["O", "2i", 0.1513, 0.6963, 0.7586], ["O", "2i", 0.2651, 0.5881, 0.3632], ["O", "2i", 0.2984, 0.1253, 0.7371], ["O", "2i", 0.3028, 0.0881, 0.2489], ["O", "2i", 0.3134, 0.9247, 0.8635], ["O", "2i", 0.3657, 0.5749, 0.514], ["O", "2i", 0.4651, 0.4169, 0.2601], ["O", "2i", 0.4859, 0.0458, 0.637], ["N", "2i", 0.059, 0.2602, 0.6037], ["N", "2i", 0.1769, 0.4961, 0.8972], ["H", "1a", 0, 0, 0], ["H", "1h", 0.5, 0.5, 0.5], ["H", "2i", 0.1096, 0.1629, 0.3523], ["H", "2i", 0.181, 0.7027, 0.6107], ["H", "2i", 0.2019, 0.0243, 0.1932], ["H", "2i", 0.2904, 0.4005, 0.1116], ["H", "2i", 0.3024, 0.988, 0.8097], ["H", "2i", 0.3614, 0.085, 0.482], ["H", "2i", 0.3547, 0.2086, 0.2443], ["H", "2i", 0.4093, 0.4776, 0.3063], ["H", "2i", 0.4049, 0.8818, 0.0179], ["H", "2i", 0.4379, 0.7111, 0.1474], ["H", "2i", 0.381, 0.5661, 0.7166], ["H", "2i", 0.4296, 1.0071, 0.3094]], "relaxed_in": "r²SCAN+rVV10", "starting_structure": "a measured one from the Crystallography Open Database"}, "ground_state": {"method": "r²SCAN+rVV10", "program": "our DFT code", "energy_above_hull_meV_per_atom": 177, "magnetic_order": "none"}, "notes_on_the_results": {"notes": ["The remaining notes are on the crystal's structure and ground state.", "Its volume ends 7% smaller and its cell's a ends 6% shorter than in the measured structure from which it began. The calculation leaves out thermal and zero-point expansion."]}, "run_times": {"this_property": ["Our DFT code, r²SCAN+rVV10 single point with Bader charges (80 atoms, 60 k-points): 66 s on 16 vCPUs (AMD EPYC)."]}}